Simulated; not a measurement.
{"material": "amorphous SiO₂/largely crystalline HfO₂ with an oxide layer of 50% Al and 50% Tc", "family": "dipole layers between amorphous silica and largely crystalline hafnia", "design": {"dopant": "Tc", "codopant": "Al", "share": 50}, "added_cations_1e14_per_cm2": {"Al": 3.63, "Tc": 3.63}, "method": "Learned potentials made this structure. NEP89 quenched the two films, and PET-MAD relaxed them, and then, with every mass set to 25 u, melted the middle of the stack at 5000 K, held it at 3200 K for 4.5 ps, cooled it to 1400 K in 9 ps and then to 100 K, and relaxed it. r²SCAN at 500 eV (PAW, Γ point, dipole correction) then relaxed it for up to 12 steps, towards 0.12 eV/Å. Atoms tagged 0 stayed where the potentials put them, and those tagged 2 moved as one body. The undoped stacks' and crystalline oxides' values were calculated beforehand in the DFT code, with the same PAW files. A threshold shift is the vacuum step of a blank, which is the same stack with a layer of HfO₂, less this stack's. In trials with Tc alone, no chain of bonds joined the silica to the hafnia in 8 of 11 cells. The shift of such a cell is that of two separate faces with the oxide between them, and not of a bonded gate stack.", "check_against_measurements": "This method missed its check: for six elements, differences between mean shifts were 0.32 V off, where 0.25 was allowed and predicting no change gives 0.44. That supports a large change's direction, and not its size. The other quantities are unchecked. Measured with Al alone, in other stacks: +40 mV for each 10¹⁴/cm² (Suarez-Segovia et al., IEEE Electron Device Letters), and +0.12 V for 0.56 nm of its oxide (Zheng et al., IEEE Transactions on Electron Devices, 2022). No measured shift was compared for Tc.", "limits": "There is no silicon channel, gate metal or fixed charge, and the layer was put at the interface by hand. The potentials have no explicit long-range electrostatics. PET-MAD's energies favour large dipoles more than r²SCAN's do, so it probably exaggerates differences between layers. The slab's free faces can set its gap. The melt's height is fixed by an assumed volume for each oxide, which the added thickness mostly repeats.", "note": "This is one small glass. Its step scatters from glass to glass by 0.6 to 1.2 V, depending on the layer, so only the mean of many is a prediction. A state's shares are as the DFT code divides it among the atoms, and another division would give other shares.", "zero_of_the_shifts": "The blank only adds HfO₂ to HfO₂, which should shift nothing, yet its vacuum step lies 0.26 ± 0.05 V from that of the stack with no layer, for an unknown cause. So the zero of these shifts is unsure by about that much, and those from the blank were mostly more negative than the measured ones.", "left_out_of_the_mean_because": "the gap was under 0.2 eV", "r2SCAN": {"vacuum_step_hafnia_less_silica_eV": 0.806, "slab_gap_eV": 0.024, "highest_filled_state_shares": {"Si": 0.0, "O": 0.95, "Hf": 0.05, "Al": 0.0, "Tc": 0.0}, "lowest_empty_state_shares": {"Si": 0.03, "O": 0.44, "Hf": 0.0, "Al": 0.0, "Tc": 0.53}, "threshold_shift_V": -1.203, "largest_force_left_eV_per_angstrom": 0.115, "dopants": {"Al": {"effective_coordination_number": 4.05, "oxygen_bond_angstrom": 1.775, "share_of_its_oxygens_on_Si": 0.33, "share_of_its_oxygens_on_Hf": 0.6}, "Tc": {"effective_coordination_number": 4.18, "oxygen_bond_angstrom": 1.756, "share_of_its_oxygens_on_Si": 0.24, "share_of_its_oxygens_on_Hf": 0.47}}, "Si_O_Si_bridges": 42, "oxygens_on_one_Si": 12, "O_O_bonds": 0}, "structure_from_the_learned_potentials": {"cell_angstrom": [10.5, 10.5, 31.0], "elements": "Si O O Si Si Si Si O O Si Si O Si O O O O O O Si O O Si O O O O Si O Si O Si O O O O O O Si O O O Si O Si O Si Si O Si O Si Si O O Si O O O O O O O Si O Si O O O O O O O O O O Hf O O O O O O Hf Hf O Hf Hf Hf Hf O Hf O O Hf Hf Hf O O O O O O Hf Hf O O O O O O O Hf O O Hf O O O O O Hf O Hf O O O O O O O Hf O Hf O Hf Hf O O O Hf O Hf Hf Al O O O O O O Tc O O Tc O Tc Al O O O O O Al O O Tc Al O O O O", "tags": "1110011111001010100011011001101010001010101110000111001010011011011101011112112112111111121112112111212211211121221112212111221212211211211122111111111111111111111111111111", "positions_angstrom": [[0.797, 10.323, 14.994], [3.355, 4.43, 10.566], [3.038, 7.861, 10.863], [3.596, 3.694, 6.425], [5.059, 10.08, 8.245], [6.733, 2.402, 11.869], [1.635, 6.021, 13.953], [8.227, 8.499, 10.72], [9.372, 5.825, 11.691], [1.582, 7.304, 11.319], [6.963, 6.134, 8.013], [6.933, 4.547, 8.303], [9.672, 9.302, 10.77], [4.485, 0.013, 5.035], [6.112, 3.377, 13.073], [4.47, 0.942, 7.549], [9.669, 9.898, 12.265], [0.477, 1.61, 7.692], [4.698, 9.013, 7.097], [1.615, 8.083, 6.884], [2.184, 4.684, 13.202], [10.136, 6.239, 9.086], [4.222, 6.594, 6.378], [9.309, 4.016, 9.817], [6.942, 3.337, 10.568], [10.227, 4.294, 7.034], [6.672, 10.283, 8.412], [4.078, 9.092, 10.96], [3.452, 2.598, 12.428], [5.058, 1.201, 6.032], [8.062, 1.73, 12.387], [3.952, 9.093, 5.634], [9.901, 10.345, 9.526], [4.401, 7.62, 5.097], [2.312, 8.982, 5.675], [0.42, 6.954, 6.812], [5.038, 8.666, 14.952], [8.428, 6.353, 7.31], [3.054, 3.479, 9.304], [5.656, 6.439, 7.121], [0.434, 8.269, 10.742], [4.059, 3.789, 7.973], [3.921, 1.444, 11.372], [3.316, 1.967, 9.918], [7.832, 3.515, 9.233], [4.502, 2.638, 5.581], [7.608, 0.792, 7.513], [0.862, 3.185, 7.509], [8.03, 2.126, 8.384], [6.854, 7.657, 10.833], [10.456, 0.989, 14.283], [10.173, 5.328, 10.392], [9.959, 5.845, 7.551], [2.048, 3.235, 6.409], [6.775, 6.417, 11.942], [10.395, 0.1, 7.946], [6.71, 6.975, 9.378], [1.39, 3.783, 8.936], [3.802, 5.15, 5.777], [4.199, 9.718, 9.494], [3.505, 10.405, 11.765], [8.996, 0.065, 7.084], [0.047, 5.76, 14.152], [3.35, 4.21, 12.19], [0.916, 9.347, 7.685], [9.188, 5.963, 13.3], [5.546, 1.386, 11.433], [5.58, 8.566, 11.297], [6.688, 1.162, 6.197], [1.204, 5.766, 10.88], [2.917, 7.122, 7.293], [1.713, 7.306, 12.943], [4.052, 2.627, 21.328], [4.038, 5.28, 21.098], [5.9, 5.559, 18.972], [6.745, 0.25, 25.965], [7.602, 6.157, 18.188], [9.265, 2.469, 17.664], [8.675, 6.026, 24.325], [1.431, 3.7, 21.272], [8.807, 9.428, 16.819], [9.939, 3.986, 23.584], [1.928, 6.566, 19.455], [7.75, 2.84, 20.043], [2.36, 5.929, 17.663], [8.916, 9.681, 21.237], [9.618, 7.889, 20.337], [5.914, 6.472, 21.025], [0.26, 2.382, 22.554], [5.272, 5.827, 24.835], [9.133, 7.491, 22.3], [5.586, 2.302, 22.977], [3.916, 0.052, 22.008], [3.585, 9.418, 24.793], [6.957, 10.204, 21.075], [10.335, 5.92, 23.03], [7.611, 7.605, 23.619], [3.408, 10.154, 17.097], [10.469, 8.923, 14.875], [3.76, 1.716, 18.654], [6.657, 4.828, 25.809], [6.168, 2.663, 18.654], [0.377, 7.527, 24.089], [5.505, 9.869, 24.775], [2.711, 7.802, 20.753], [6.543, 8.354, 21.956], [7.419, 2.693, 23.875], [10.263, 5.912, 20.924], [8.649, 4.548, 19.178], [6.236, 6.082, 23.044], [1.997, 2.49, 23.71], [3.552, 7.611, 22.516], [2.749, 0.561, 23.537], [6.07, 7.897, 24.945], [2.343, 2.274, 16.336], [0.105, 4.357, 19.758], [6.995, 7.607, 16.963], [6.39, 0.282, 23.158], [4.631, 4.113, 23.812], [6.686, 1.707, 21.372], [3.518, 6.558, 25.337], [2.999, 4.222, 22.525], [6.239, 0.201, 16.797], [6.77, 9.181, 15.784], [8.553, 9.284, 24.236], [9.897, 0.818, 23.68], [0.026, 9.491, 19.029], [8.91, 2.414, 25.914], [0.855, 8.404, 21.406], [1.846, 5.652, 23.302], [4.465, 1.304, 24.361], [3.26, 8.458, 15.641], [9.636, 2.747, 20.835], [8.187, 0.942, 24.796], [3.803, 7.707, 17.458], [10.2, 9.307, 23.011], [8.311, 4.069, 25.01], [1.434, 0.86, 21.726], [7.694, 7.122, 19.996], [8.133, 2.229, 15.126], [2.468, 7.685, 24.093], [1.464, 9.616, 23.841], [2.989, 0.875, 20.511], [4.794, 3.911, 19.595], [4.345, 8.896, 18.727], [4.545, 5.246, 12.56], [8.17, 4.797, 16.546], [0.014, 3.57, 15.526], [2.882, 9.524, 19.627], [0.789, 4.741, 17.942], [5.509, 10.128, 19.386], [10.312, 8.863, 17.436], [7.943, 10.028, 14.289], [2.32, 9.95, 14.655], [2.443, 1.119, 17.525], [6.464, 4.186, 20.982], [9.023, 3.3, 16.207], [6.323, 0.884, 18.376], [9.543, 7.325, 18.227], [3.568, 4.52, 18.166], [5.911, 5.766, 14.764], [1.249, 7.952, 16.948], [8.118, 4.784, 13.62], [9.213, 8.948, 13.672], [4.647, 7.703, 20.013], [7.773, 0.792, 19.382], [6.279, 5.212, 13.256], [8.751, 1.079, 13.828], [0.804, 0.05, 16.673], [8.54, 7.382, 13.65], [1.34, 1.315, 18.864], [2.487, 6.44, 15.287]]}, "structure_after_r2SCAN": {"cell_angstrom": [10.5, 10.5, 31.0], "elements": "Si O O Si Si Si Si O O Si Si O Si O O O O O O Si O O Si O O O O Si O Si O Si O O O O O O Si O O O Si O Si O Si Si O Si O Si Si O O Si O O O O O O O Si O Si O O O O O O O O O O Hf O O O O O O Hf Hf O Hf Hf Hf Hf O Hf O O Hf Hf Hf O O O O O O Hf Hf O O O O O O O Hf O O Hf O O O O O Hf O Hf O O O O O O O Hf O Hf O Hf Hf O O O Hf O Hf Hf Al O O O O O O Tc O O Tc O Tc Al O O O O O Al O O Tc Al O O O O", "tags": "1110011111001010100011011001101010001010101110000111001010011011011101011112112112111111121112112111212211211121221112212111221212211211211122111111111111111111111111111111", "positions_angstrom": [[0.68, 10.473, 15.045], [3.347, 4.44, 10.562], [3.08, 7.842, 10.898], [3.596, 3.694, 6.425], [5.059, 10.08, 8.245], [6.723, 2.402, 11.848], [1.624, 6.103, 13.978], [8.264, 8.482, 10.68], [9.388, 5.835, 11.698], [1.596, 7.315, 11.306], [6.963, 6.134, 8.013], [6.933, 4.547, 8.303], [9.708, 9.292, 10.755], [4.485, 0.013, 5.035], [6.15, 3.388, 13.071], [4.47, 0.942, 7.549], [9.711, 9.863, 12.246], [0.477, 1.61, 7.692], [4.698, 9.013, 7.097], [1.615, 8.083, 6.884], [2.23, 4.775, 13.238], [10.139, 6.24, 9.084], [4.222, 6.594, 6.378], [9.307, 4.024, 9.821], [6.945, 3.347, 10.563], [10.227, 4.294, 7.034], [6.672, 10.283, 8.412], [4.096, 9.095, 10.969], [3.432, 2.625, 12.428], [5.058, 1.201, 6.032], [8.039, 1.732, 12.39], [3.952, 9.093, 5.634], [9.906, 10.353, 9.519], [4.401, 7.62, 5.097], [2.312, 8.982, 5.675], [0.42, 6.954, 6.812], [4.921, 8.816, 14.944], [8.428, 6.353, 7.31], [3.05, 3.483, 9.301], [5.656, 6.439, 7.121], [0.482, 8.278, 10.671], [4.059, 3.789, 7.973], [3.896, 1.458, 11.376], [3.3, 1.973, 9.92], [7.836, 3.517, 9.226], [4.502, 2.638, 5.581], [7.608, 0.792, 7.513], [0.862, 3.185, 7.509], [8.03, 2.126, 8.384], [6.878, 7.68, 10.81], [10.315, 1.107, 14.31], [10.179, 5.336, 10.394], [9.959, 5.845, 7.551], [2.048, 3.235, 6.409], [6.799, 6.435, 11.926], [10.395, 0.1, 7.946], [6.702, 6.979, 9.371], [1.39, 3.783, 8.936], [3.802, 5.15, 5.777], [4.207, 9.702, 9.494], [3.512, 10.41, 11.763], [8.996, 0.065, 7.084], [0.047, 5.772, 14.171], [3.33, 4.235, 12.187], [0.916, 9.347, 7.685], [9.214, 6.019, 13.302], [5.521, 1.412, 11.418], [5.613, 8.588, 11.297], [6.688, 1.162, 6.197], [1.212, 5.768, 10.882], [2.917, 7.122, 7.293], [1.658, 7.354, 12.93], [3.869, 2.87, 21.357], [3.858, 5.503, 21.104], [5.677, 5.789, 18.97], [6.522, 0.5, 25.981], [7.408, 6.322, 18.223], [8.948, 2.639, 17.752], [8.452, 6.276, 24.341], [1.257, 3.922, 21.263], [8.65, 9.603, 16.823], [9.716, 4.236, 23.599], [1.738, 6.755, 19.505], [7.591, 3.043, 20.007], [2.157, 6.131, 17.701], [8.679, 9.916, 21.254], [9.38, 8.126, 20.385], [5.676, 6.751, 21.04], [0.033, 2.635, 22.602], [5.05, 6.076, 24.85], [8.912, 7.743, 22.318], [5.366, 2.556, 23.024], [3.7, 0.285, 22.011], [3.363, 9.668, 24.809], [6.726, 10.471, 21.117], [10.108, 6.171, 23.064], [7.389, 7.854, 23.634], [3.274, 10.386, 17.141], [10.362, 9.06, 14.948], [3.545, 1.995, 18.691], [6.435, 5.078, 25.824], [5.971, 2.867, 18.637], [0.155, 7.777, 24.104], [5.282, 10.119, 24.79], [2.479, 8.064, 20.762], [6.327, 8.611, 21.952], [7.196, 2.943, 23.891], [10.029, 6.156, 20.948], [8.476, 4.776, 19.149], [6.014, 6.332, 23.035], [1.774, 2.739, 23.725], [3.32, 7.844, 22.515], [2.527, 0.811, 23.553], [5.848, 8.147, 24.961], [2.183, 2.459, 16.351], [-0.064, 4.613, 19.805], [6.908, 7.76, 16.919], [6.168, 0.532, 23.173], [4.408, 4.363, 23.827], [6.51, 2.009, 21.398], [3.296, 6.808, 25.352], [2.784, 4.487, 22.547], [6.105, 0.366, 16.814], [6.643, 9.355, 15.792], [8.331, 9.534, 24.252], [9.675, 1.068, 23.696], [-0.18, 9.739, 19.023], [8.687, 2.663, 25.93], [0.622, 8.645, 21.411], [1.623, 5.902, 23.318], [4.243, 1.554, 24.377], [3.16, 8.643, 15.686], [9.438, 3.017, 20.86], [7.965, 1.192, 24.811], [3.668, 7.939, 17.492], [9.982, 9.557, 23.048], [8.089, 4.319, 25.026], [1.225, 1.116, 21.763], [7.484, 7.346, 19.981], [7.924, 2.328, 15.16], [2.246, 7.935, 24.108], [1.241, 9.866, 23.857], [2.77, 1.149, 20.558], [4.59, 4.116, 19.607], [4.111, 9.181, 18.744], [4.577, 5.23, 12.532], [7.951, 4.934, 16.526], [-0.188, 3.653, 15.638], [2.649, 9.8, 19.645], [0.608, 4.938, 17.961], [5.285, 10.398, 19.403], [10.142, 9.028, 17.482], [7.857, 10.099, 14.259], [2.2, 10.118, 14.687], [2.269, 1.337, 17.574], [6.308, 4.465, 20.88], [8.791, 3.422, 16.257], [6.15, 1.092, 18.379], [9.38, 7.522, 18.217], [3.4, 4.744, 18.162], [5.913, 5.864, 14.676], [1.116, 8.138, 17.019], [8.114, 4.85, 13.624], [9.169, 9.037, 13.682], [4.42, 7.978, 20.026], [7.579, 1.0, 19.407], [6.3, 5.221, 13.211], [8.614, 1.194, 13.925], [0.663, 0.243, 16.704], [8.573, 7.44, 13.611], [1.119, 1.548, 18.865], [2.4, 6.597, 15.321]]}, "run_times": ["melt and quench of 2 cells with the learned potential PET-MAD, 64 runs (172 atoms): 3,551 to 6,414 s each on 4 vCPUs (AMD EPYC, Intel Xeon).", "r²SCAN relaxation, 128 runs (172 atoms): 168 to 1,793 s each on 16 vCPUs (AMD EPYC, Intel Xeon).", "HSE06 single point, 2 runs (172 atoms): 1,101 to 1,253 s each on 16 vCPUs (AMD EPYC, Intel Xeon)."]}